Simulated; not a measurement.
{"formula": "Rb2AgSb", "space_group": "Cmcm", "property": "refractive index and optical absorption", "method": {"name": "r²SCAN+rVV10 by independent particles, moved to HSE06's gap, without excitons, local fields, phonons or spin–orbit coupling", "program": "dft", "known_error": "In our tests on 54 crystals with direct gaps over 1.2 eV, it missed the refractive index measured below the gap by 3% on average, while Abbe numbers were about a quarter too high, and absorption near the edge was often only half the measured."}, "notes": ["If p, d or f levels of Sb form a band edge, spin–orbit coupling mixes them, which can brighten a weak or forbidden transition, though not one that parity forbids, and can shrink the spread between polarisations.", "The onsets share the error of HSE06's gap. In our tests on 80 compounds of Cu or Ag, HSE06 missed the measured gap by 0.35 eV on average, and was usually too narrow.", "The remaining notes are on the crystal's structure and ground state.", "The gap in r²SCAN+rVV10 is typically 20 to 30% too narrow, by our tests."], "caution": "Some of these results are doubtful; see the notes after them.", "structure": {"cell": {"a": 10.888, "b": 8.404, "c": 6.443}, "sites": [["Rb", "8g", 0.17, 0.3505, 0.25], ["Ag", "4a", 0, 0, 0], ["Sb", "4c", 0, 0.7433, 0.25]], "relaxed_in": "r²SCAN+rVV10", "starting_structure": "a calculated one, made by putting other elements into a structure from the Materials Project or the Crystallography Open Database and relaxing it with the learned potential PET-OMat"}, "values": {"refractive_index_at_long_wavelengths": 2.58, "electronic_permittivity": 6.65, "refractive_index_at_589_nm": 3.24, "refractive_index_at_589_nm_by_polarisation": {"along a": 2.77, "along b": 3.54, "along c": 3.36}, "birefringence_at_long_wavelengths": 0.421, "birefringence_at_589_nm": 0.777, "abbe_number": null, "onset_of_direct_absorption_at_1_per_μm_eV": 2.3, "onset_above_band_gap_eV": 0.51, "onset_of_direct_absorption_at_10_per_μm_eV": 2.44, "direct_absorption_at_589_nm_per_μm": 0.5, "efficiency_of_an_ideal_solar_cell_0.5_μm_thick_by_direct_absorption_percent": 16.5}, "ground_state": {"method": "r²SCAN+rVV10", "program": "dft", "energy_above_hull_meV_per_atom": 0, "magnetic_order": "none"}, "notes_on_the_results": {"notes": ["Every transition is moved up by 0.34 eV, which makes the least direct gap 1.85 eV, as in HSE06. The band gap in HSE06 is 1.79 eV, and without phonons nothing is absorbed between the two.", "The transition across r²SCAN+rVV10's least direct gap, at Γ, is weak: its Kane energy 2|p|²/m is 0.36 eV, as a mean over polarisations (1.1 along a, 0.00 along b and 0.00 along c). The first transition at that point whose mean Kane energy is 1 eV or more lies 0.53 eV higher.", "Direct absorption that is under 1 per μm, but can still matter in a thick piece, begins at the least direct gap of 1.85 eV.", "Some polarisation reaches 1 per μm at 1.90 eV, and at 2.32 eV all of them do, a spread of 0.42 eV. By axis, it is first reached at 1.90 eV along a, 2.31 eV along b and 2.32 eV along c.", "Up to 9 eV, the mean ε₂, smoothed by 0.1 eV, has peaks of 14 at 3.1 eV and 7.6 at 4.6 eV.", "Light of 589 nm lies above the direct gap, so the index there is the real part of a complex one, which we haven't tested and which can change fast with the wavelength. The mean index rises by 0.8607 from 656 to 486 nm, for an Abbe number of 2.6, which doesn't count, since the crystal absorbs at or near those wavelengths.", "Sunlight (AM1.5G) offers 19.9 mA/cm² above the band gap of 1.79 eV, of which a film 500 nm thick on a mirror, with no reflection at its front, absorbs 12.2 by direct transitions. With only the radiative loss of a perfect absorber with that gap, a film's efficiency would be 16.5%."]}, "run_times": {"this_property": ["HSE06 single point with band energies (8 atoms, 75 k-points, bands at 5 k-points): 29 s on 16 vCPUs (Intel Xeon).", "r²SCAN+rVV10 single point with independent-particle optics (8 atoms, 72 k-points, 36-point k-mesh for the optics, 103 bands, k·p interpolation between the k-points): 54 s on 4 vCPUs (Intel Xeon).", "r²SCAN+rVV10 single point with independent-particle optics (8 atoms, 72 k-points, 1 k-point for the optics, 18 empty bands): 29 s on 4 vCPUs (Intel Xeon).", "Together these used 13 vCPU-minutes."]}}